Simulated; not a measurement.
{"formula": "Pd3Zn", "space_group": "I4/mmm", "property": "magnetic ground state among collinear orders", "method": {"name": "r²SCAN", "program": "dft", "known_error": "On metals with no moment on V to Ni or in an f shell in our tests, it told rightly whether a magnet has a net moment or is an antiferromagnet in 4 of 7, gave moments to 7 of 18 that have no magnetic order, and made weak magnets' moments several times too large. Its competing phases and elements may have used any of our builds. Put on one zero, their energies agreed within 0.13 meV per atom in nine of ten, but about one magnetic run in fifty ended in another state."}, "notes": ["The moments are spins alone, and a site's is that within a sphere whose radius is about 0.4 of its atom's shortest bond.", "A label such as Pd1 counts that element's sites, in the structure's order."], "caution": "Some of these results are doubtful; see the notes after them.", "values": {"magnetic_order": "ferromagnetic", "kind_of_order_is_decided_in_this_method": false, "net_moment_μB_per_formula_unit": 0.27, "magnetisation_T": 0.054, "site_moments_μB": {"Pd1": 0.1, "Pd2": 0.08, "Pd3": 0.11}, "spin_polarisation_at_fermi_level_percent": -25, "list_of_orders": [{"order": "parallel spins", "energy_meV_per_magnetic_atom": 0}, {"order": "no moments", "energy_meV_per_magnetic_atom": 0.8}]}, "structure": {"cell": {"a": 3.861, "c": 15.572}, "sites": [["Pd", "4c", 0, 0.5, 0], ["Pd", "4d", 0, 0.5, 0.25], ["Pd", "4e", 0, 0, 0.1257], ["Zn", "4e", 0, 0, 0.3765]], "relaxed_in": "r²SCAN", "starting_structure": "a calculated one from the Alexandria database"}, "ground_state": {"method": "r²SCAN", "program": "dft", "energy_above_hull_meV_per_atom": 25}, "notes_on_the_results": {"notes": ["By their coarse meshes of k-points, the list's energies can be several meV off.", "The polarisation is averaged over about 0.1 eV, and is negative since it favours the minority spin.", "The magnetic order is undecided, since the lowest states are too close to rank with confidence. The values are for one of them. DFT often gives a metal weak moments that the real one lacks, so this one's may not be real.", "This is the lowest state found from seven collinear starts. The list's distances and energies, per Pd, are from rougher runs with fewer k-points, on the structure relaxed from parallel spins. With the full k-points, and relaxed only where that promised a gain, the best other state lies 0.7 meV per Pd higher."]}}